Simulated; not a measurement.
{"formula": "La2FeB10", "space_group": "Pbam", "property": "relaxed structure and formation energy", "method": {"name": "r²SCAN", "program": "dft", "known_error": "On magnetic metals in our tests, it missed measured formation enthalpies by 0.08 eV per atom and volumes by 2% on average. Its competing phases and elements may have used one too. Put on one zero, their energies agreed within 0.13 meV per atom in nine of ten, but about one magnetic run in fifty ended in another state."}, "notes": ["A learned potential took the relaxation's first steps, and DFT finished it. No distortion of lower symmetry was looked for, except any that an order of spins or orbitals brings, so the crystal may be unstable against one.", "The hull is built from a list of measured and predicted phases of these elements, in the same method. Most of those were relaxed by a learned potential and then loosely by DFT, which in a few left the potential's cell as it was.", "In our tests the cohesive energies of 22 transition metals missed by 0.4 eV per atom on average, and a compound carries its elements' errors in proportion.", "The states at the Fermi level are averaged over about 0.1 eV.", "A label such as B1 counts that element's sites, in the structure's order.", "Our list of phases has no other structure of this formula, so none was compared.", "r²SCAN puts the magnetic metals Cr, Fe and Co too low in energy beside many of their compounds, so one that has been made can seem unstable, most of all where that element is among its competing phases. In our tests, the formation energies of CoSb, Co₂P, Zr₂Co, HfCo₂, FeGe, FeSi and Cr₃Si lay about 0.1 to 0.2 eV per atom above measured ones, but those of Pt's alloys with Cr or Fe (CrPt₃, FePt, FePt₃ and Fe₃Pt) lay about as far below.", "r²SCAN can give a metal moments that are too large, or that the real one lacks, and can choose the wrong order."], "values": {"formation_energy_eV_per_atom": -0.582, "energy_above_hull_meV_per_atom": 0, "cohesive_energy_eV_per_atom": 6.31, "band_gap_eV": 0.0, "states_at_fermi_level_per_eV_per_atom": 0.17, "unenhanced_sommerfeld_coefficient_mJ_per_K2_per_mol_of_atoms": 0.4, "density_g_per_cm3": 5.37, "volume_Å3_per_atom": 10.51, "magnetic_order": "antiferromagnetic", "kind_of_order_is_decided_in_this_method": true, "net_moment_μB_per_formula_unit": 0.0, "dimensions_of_bonding": 3, "is_polar": false, "nearest_neighbours_Å": {"B–B": 1.71, "Fe–B": 2.13, "La–B": 2.92}, "neighbours": {"La": "20 B at 2.92 to 3.06 Å, 2 Fe at 3.13 Å and 3 La (1 at 3.82 and 2 at 3.85 Å)", "Fe": "8 B (6 at 2.13 and 2 at 2.17 Å) and 4 La at 3.13 Å", "B1": "4 B (1 at 1.71, 1 at 1.76 and 2 at 1.78 Å), 1 Fe at 2.13 Å and 4 La (2 at 2.92 and 2 at 3.06 Å)", "B2": "4 B (1 at 1.73 and 3 at 1.78 Å), 1 Fe at 2.17 Å and 4 La (2 at 2.94 and 2 at 3.02 Å)", "B3": "5 B (1 at 1.71, 1 at 1.76 and 3 at 1.78 Å) and 4 La (2 at 2.96 and 2 at 3.00 Å)", "B4": "4 B (1 at 1.72 and 3 at 1.78 Å), 1 Fe at 2.13 Å and 4 La (1 at 2.97, 1 at 2.98 and 2 at 3.00 Å)"}, "lowest_mixture_of_other_formulas": [{"formula": "LaB4", "space_group": "P4/mbm", "share_of_atoms": 0.481, "formation_energy_eV_per_atom": -0.623, "structure_is_from": "the Materials Project"}, {"formula": "LaB6", "space_group": "Pm-3m", "share_of_atoms": 0.404, "formation_energy_eV_per_atom": -0.628, "structure_is_from": "the Materials Project"}, {"formula": "Fe2B", "space_group": "I4/mcm", "share_of_atoms": 0.115, "formation_energy_eV_per_atom": -0.243, "structure_is_from": "the Materials Project"}], "energy_above_that_mixture_meV_per_atom": -1}, "structure": {"cell": {"a": 5.694, "b": 11.345, "c": 4.229}, "sites": [["La", "4g", 0.1989, 0.3645, 0], ["Fe", "2b", 0, 0, 0.5], ["B", "4h", 0.0374, 0.1869, 0.5], ["B", "4h", 0.1286, 0.5409, 0.5], ["B", "4h", 0.1545, 0.697, 0.5], ["B", "8i", 0.2023, 0.1127, 0.2033]], "relaxed_in": "r²SCAN", "before_relaxation": {"source": "a calculated one from the Alexandria database", "space_group": "Pbam", "cell": {"a": 5.691, "b": 11.325, "c": 4.226}, "sites": [["La", "4g", 0.2084, 0.3676, 0], ["Fe", "2b", 0, 0, 0.5], ["B", "4h", 0.0379, 0.1867, 0.5], ["B", "4h", 0.1283, 0.5404, 0.5], ["B", "4h", 0.153, 0.6972, 0.5], ["B", "8i", 0.2039, 0.1128, 0.2032]]}}, "notes_on_the_results": {"notes": ["The formation energy is relative to double hcp La, ferromagnetic bcc Fe and α-rhombohedral B.", "The relaxed crystal is itself among the listed phases, one from Alexandria."]}, "run_times": {"relaxation_and_ground_state": ["The learned potential PET-OMat, first guess at the structure, which DFT may not use (26 atoms): 12 s on 4 vCPUs (AMD EPYC).", "r²SCAN single point (26 atoms, 32 k-points, spin-polarised): 37 s on 4 vCPUs (AMD EPYC).", "r²SCAN single point, 25 runs: from 11 s (26 atoms, 180 k-points, light settings) to 1.7 min (52 atoms, 180 k-points, spin-polarised) on 16 vCPUs (AMD EPYC), summing to 13 min.", "r²SCAN relaxation, 4 runs: from 18 s (26 atoms, 140 k-points, 6 steps) to 3.0 min (52 atoms, 84 k-points, spin-polarised, 6 steps) on 16 vCPUs (AMD EPYC), summing to 4.5 min.", "r²SCAN single point with band energies (52 atoms, 180 k-points, bands at 94 k-points, spin-polarised): 5.1 min on 16 vCPUs (AMD EPYC).", "Together these used 6.0 vCPU-hours."]}}